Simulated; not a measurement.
{"formula": "Ba4BiInO8", "space_group": "Cmmm", "property": "phonon spectrum", "method": {"name": "harmonic phonons by finite displacements in r²SCAN", "program": "Our DFT code for the forces and phonopy 4.13 for the interpolation, with our own scripts for the force constants and sums", "known_error": "In our tests of r²SCAN, 11 of 136 crystals with a measured structure had an imaginary mode, and in 7 crystals whose lowest mode was at 20i to 73i cm⁻¹, VASP's lay within 9 cm⁻¹ of it."}, "notes": ["The force constants are from frozen waves at 6 distinct wavevectors, on a superlattice that is at least 12 Å across.", "The LO–TO splitting is from Born charges and ε∞ found by perturbation theory in our DFT code with r²SCAN.", "The zone's boundary is listed only where a wave doubles the cell.", "The dispersion's lines are in the reciprocal axes of the conventional cell, and run from Γ up to the wave that doubles the primitive cell. A point with * is interpolated, which is least sure for the lowest branches, and can make a real mode imaginary. At ζ = 0 the longitudinal modes have their shift for that direction.", "A negative frequency is an imaginary one.", "Wavevectors q are in the reciprocal axes of the conventional cell. After ≡ comes the shortest equivalent one.", "The vibrations are calculated without spin–orbit coupling, which can shift them with such heavy atoms.", "The remaining notes are on the crystal's structure and ground state.", "The gap of an oxide of Zn, Cd, In or tetravalent Sn in r²SCAN is often half the real one."], "caution": "Some of these results are doubtful; see the notes after them.", "values": {"has_imaginary_modes": true, "most_imaginary_frequency_cm-1": -20, "most_imaginary_at": "Γ", "highest_frequency_cm-1": 665, "optical_frequencies_at_gamma_cm-1": [-20, 53, 67, 72, 84, 84, 99, 103, 107, 107, 116, 125, 139, 151, 152, 162, 173, 176, 188, 192, 198, 203, 226, 228, 228, 271, 284, 291, 298, 304, 337, 434, 470, 476, 505, 511, 586, 587, 664], "frequencies_at_zone_boundary_cm-1": {"q = (1, 0, 0) ≡ (0, 1, 0)": [17, 44, 47, 47, 65, 69, 76, 76, 100, 102, 107, 107, 109, 116, 123, 131, 136, 151, 164, 171, 185, 185, 186, 200, 200, 223, 225, 230, 273, 283, 298, 304, 338, 353, 436, 472, 511, 520, 562, 586, 587, 665], "q = (0, 0, 1/2)": [54, 56, 63, 65, 67, 75, 83, 85, 89, 96, 115, 123, 128, 129, 130, 133, 147, 162, 164, 167, 179, 186, 189, 198, 214, 239, 253, 257, 266, 294, 301, 315, 349, 358, 449, 470, 477, 485, 551, 559, 649, 660], "q = (1/2, 1/2, 0)": [55, 57, 58, 64, 74, 80, 84, 88, 101, 106, 117, 120, 122, 127, 128, 131, 144, 147, 162, 170, 172, 187, 190, 202, 220, 240, 249, 256, 263, 292, 303, 317, 347, 349, 434, 477, 486, 493, 548, 562, 646, 661], "q = (1, 0, 1/2) ≡ (0, 1, 1/2)": [57, 62, 63, 69, 79, 82, 82, 93, 109, 112, 115, 117, 123, 125, 130, 130, 139, 146, 147, 163, 174, 183, 185, 211, 227, 237, 238, 258, 259, 289, 306, 320, 337, 340, 440, 483, 485, 496, 552, 560, 645, 660], "q = (1/2, 1/2, 1/2)": [62, 64, 77, 78, 80, 82, 85, 89, 97, 98, 103, 104, 106, 108, 135, 141, 147, 166, 195, 197, 206, 209, 210, 212, 218, 227, 230, 242, 261, 278, 333, 342, 344, 349, 423, 471, 483, 491, 587, 592, 623, 656]}, "dispersion_cm-1": {"(ζ, 0, 0)": {"ζ = 0": [-20, 0, 0, 0, 53, 72, 73, 84, 84, 99, 107, 107, 116, 125, 128, 139, 151, 152, 164, 173, 176, 192, 198, 201, 203, 228, 228, 264, 284, 291, 298, 304, 337, 366, 434, 470, 476, 505, 511, 586, 637, 664], "ζ = 1/2*": [55, 55, 59, 64, 77, 80, 81, 88, 95, 113, 114, 120, 120, 129, 133, 133, 139, 156, 156, 169, 175, 181, 191, 200, 221, 239, 251, 258, 261, 293, 305, 317, 339, 355, 443, 473, 482, 494, 548, 563, 646, 661], "ζ = 1": [17, 44, 47, 47, 65, 69, 76, 76, 100, 102, 107, 107, 109, 116, 123, 131, 136, 151, 164, 171, 185, 185, 186, 200, 200, 223, 225, 230, 273, 283, 298, 304, 338, 353, 436, 472, 511, 520, 562, 586, 587, 665]}, "(0, ζ, 0)": {"ζ = 0": [-20, 0, 0, 0, 53, 67, 72, 84, 84, 99, 103, 107, 107, 116, 125, 151, 152, 159, 162, 176, 180, 188, 192, 198, 203, 226, 228, 228, 271, 284, 298, 304, 337, 356, 434, 474, 505, 511, 576, 586, 587, 664], "ζ = 1/2*": [26, 29, 35, 42, 63, 69, 72, 78, 81, 103, 104, 107, 116, 116, 126, 126, 141, 155, 175, 176, 177, 186, 189, 200, 201, 226, 226, 228, 276, 278, 301, 301, 344, 354, 424, 479, 511, 512, 570, 586, 587, 665], "ζ = 1": [17, 44, 47, 47, 65, 69, 76, 76, 100, 102, 107, 107, 109, 116, 123, 131, 136, 151, 164, 171, 185, 185, 186, 200, 200, 223, 225, 230, 273, 283, 298, 304, 338, 353, 436, 472, 511, 520, 562, 586, 587, 665]}, "(0, 0, ζ)": {"ζ = 0": [-20, 0, 0, 0, 53, 67, 84, 84, 85, 99, 103, 107, 116, 125, 128, 139, 151, 152, 162, 173, 180, 188, 198, 202, 203, 226, 228, 271, 278, 291, 298, 304, 337, 365, 434, 470, 476, 505, 511, 587, 637, 664], "ζ = 1/4*": [32, 38, 53, 60, 62, 66, 81, 86, 87, 92, 110, 113, 118, 126, 136, 139, 149, 153, 159, 174, 180, 183, 193, 200, 216, 220, 250, 263, 271, 295, 300, 307, 341, 363, 440, 470, 476, 496, 526, 579, 642, 662], "ζ = 1/2": [54, 56, 63, 65, 67, 75, 83, 85, 89, 96, 115, 123, 128, 129, 130, 133, 147, 162, 164, 167, 179, 186, 189, 198, 214, 239, 253, 257, 266, 294, 301, 315, 349, 358, 449, 470, 477, 485, 551, 559, 649, 660]}}, "density_of_states": {"bin_width_cm-1": 40, "percent_of_modes": [1, 13, 17, 11, 12, 9, 7, 5, 6, 0, 2, 3, 5, 2, 3, 2, 3], "percent_imaginary": "<0.1"}, "mean_frequency_cm-1": null, "zero_point_energy_meV_per_atom": null, "vibrational_entropy_J_per_K_mol_atoms": null, "isochoric_heat_capacity_J_per_K_mol_atoms": null}, "structure": {"cell": {"a": 6.022, "b": 13.324, "c": 6.026}, "sites": [["Ba", "4i", 0, 0.3556, 0], ["Ba", "4j", 0, 0.1472, 0.5], ["Bi", "2a", 0, 0, 0], ["In", "2c", 0.5, 0, 0.5], ["O", "4i", 0, 0.1596, 0], ["O", "4j", 0, 0.3395, 0.5], ["O", "8o", 0.2465, 0, 0.2436]], "relaxed_in": "r²SCAN", "starting_structure": "a calculated one, made by putting other elements into a structure from the Materials Project or the Crystallography Open Database and relaxing it with the learned potential PET-OMat"}, "ground_state": {"method": "r²SCAN", "program": "our DFT code", "energy_above_hull_meV_per_atom": 0, "magnetic_order": "none"}, "notes_on_the_results": {"notes": ["There are imaginary modes at 1 of the 6 wavevectors that were calculated. The lowest calculated mode is 20i cm⁻¹ at Γ. It has 58% of its kinetic energy on O and 42% on Ba, and moves the atoms mostly along c. O moves furthest. So the crystal would probably distort at 0 K, unless zero-point motion prevents it. Heat can make such a structure stable, which harmonic phonons can't show.", "The optical frequencies at Γ are without the shift of the longitudinal modes, which takes none above the highest.", "The sums over the modes don't count as values, since they need every mode to be real. With every imaginary mode taken as a real one of the same size, the sums over the zone give a mean frequency of 239 cm⁻¹, a zero-point energy of 44.4 meV per atom, and at 298 K an entropy of 29.5 and a heat capacity of 21.7 J/(K·mol of atoms). The lowest gap in the spectrum runs from 366 to 423 cm⁻¹."]}, "run_times": {"this_property": ["Our DFT code, r²SCAN single point, 65 runs: from 10 s (14 atoms, 128 k-points) to 29 s (28 atoms, 64 k-points) on 16 vCPUs (AMD EPYC), summing to 23 min.", "Our DFT code, r²SCAN DFPT permittivity and Born charges with their ground state (14 atoms, 72 k-points, further k-points of its own for the field's response): 18 s on 16 vCPUs (AMD EPYC).", "phonopy, phonon spectrum and thermal properties from given force constants (14 atoms): 4 s on 4 vCPUs (AMD EPYC).", "phonopy, phonon density of states from given force constants (14 atoms): 2 s on 4 vCPUs (AMD EPYC).", "phonopy, phonon dispersion from given force constants (14 atoms): 2 s on 4 vCPUs (Intel Xeon).", "Together these used 6.2 vCPU-hours."]}}